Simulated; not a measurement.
{"formula": "SrIn2As2", "space_group": "P6_3/mmc", "property": "the elastic constants, and the bulk, shear and Young's moduli, in a hybrid", "method": {"name": "small strains in a hybrid, starting from the crystal as relaxed in HSEsol", "program": "dft", "run_in": "HSEsol", "as_run": ["The DFT code strained the relaxed crystal in HSEsol. Its stresses aren't corrected for its coarse k-mesh, since r²SCAN's gap is so narrow that a strain may close it."], "in_general": "The crystal is strained slightly along each independent direction, in the hybrid that relaxed it and its own magnetic order. Each cell's atoms are relaxed on a coarse k-mesh, and r²SCAN's change of stress on a fine one corrects for that, except in a magnetic or correlated insulator, or where a strain nearly closes r²SCAN's gap. The moduli are Hill's means at 0 K. The DFT code relaxes the crystal and each strained cell's atoms, and gives the stresses. Our own scripts combine them and fit the constants."}, "caution": "Some of these results are doubtful; see the notes after them.", "values": {"bulk_modulus_in_GPa": 54, "shear_modulus_in_GPa": 35, "Young's_modulus_in_GPa": 86}, "structure": {"cell": {"a": 4.203, "c": 18.013}, "sites": [["Sr", "2a", 0, 0, 0], ["In", "4f", "1/3", "2/3", 0.1733], ["As", "4f", "1/3", "2/3", 0.609]], "relaxed_in": "HSEsol", "starting_structure": "a calculated one from the Materials Project"}, "notes_on_the_results": {"notes": ["The DFT code strained the relaxed crystal in HSEsol. Its stresses aren't corrected for its coarse k-mesh, since r²SCAN's gap is so narrow that a strain may close it.", "Elastic constants in GPa (atoms relaxed under strains of about 1%, x along a and y in the plane of a and b): C₁₁ = 103, C₁₂ = 30.0, C₁₃ = 29.8, C₃₃ = 98.6, C₄₄ = 32.7.", "A polycrystal, by Hill's mean: bulk modulus 53.8 GPa, shear modulus 34.8 GPa, Young's modulus 85.8 GPa, Poisson's ratio 0.23."]}, "run_times": {"this_calculation": ["HSEsol relaxation in a fixed cell for the elastic constants, 5 runs (10 atoms, 50 k-points): from 1.8 min to 4.9 min (both of those: 5 steps) on 16 vCPUs (AMD EPYC), summing to 15 min."]}}